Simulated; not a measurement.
{"subject": "A step of wet etching: the Si–N bond of SiF₃–N(SiH₃)₂, attacked in water by OH⁻, with 2 further water molecules", "context": "The cluster is a free molecule that stands for one site of silicon nitride, with no lattice to hold it. The etchant is met in TMAH, KOH and ammonia baths. Clusters and etchants are crossed systematically, so this needn't be a workable etch, and one step's rate isn't a film's etch rate.", "cluster_smiles": "F[Si:1](F)(F)[N:2]([SiH3])[SiH3]", "etchant_smiles": "[OH-:3]", "numbered_atoms": "1 is the centre, 2 leaves it, and 3 or an atom like it attacks. Protons on N, O, S and halogens are free to move, so the names are of the starting forms.", "total_charge": -1, "method": {"search": "A learned potential (OrbMol-v2), with a correction for the solvent that we fitted to DFT, searched at random for the complexes, intermediates and saddles, with protons passing directly or by way of the other molecules. It kept only paths on which the named etchant breaks the named bond, though a water may bind the centre too, and which leave the cluster's other bonds whole. So an attack by another of the molecules, on another bond or on a capping group may be faster. Most of that search ran on a quicker network that we taught to copy the potential, which then refined the lowest. All structures are closed shells, so no path by way of radicals, or of the solid's own electrons and holes, was searched.", "structures_and_vibrations": "B3LYP-D4 in PySCF, in a C-PCM continuum of water with SMD's radii (but at least 2 Å for metals), then converged the lowest candidates, followed each saddle downhill to both its ends by relaxations in short steps, and gave the vibrations, by differences of its forces. Its basis is def2-SVP on H to F, and def2-TZVP on heavier atoms without the main groups' f functions, with diffuse functions on N, chalcogens and halogens. Every structure, vibration and energy here is from DFT or beyond. ", "energies": "Final energies are single points by PySCF, in the def2-TZVPD basis with density fitting, in SMD's continuum of water at 25 °C, with SMD18's radii for Br and I and at least 2 Å for each metal. Elements past Kr have def2's scalar-relativistic core potentials, and there is no other relativity, no spin–orbit coupling and no counterpoise correction. The second continuum is C-PCM, with 1.2 times the van der Waals radii (1.32 Å for H, and at least 2.4 Å for metals) and no surface tensions. The values in a vacuum are on the same structures. There most ions with two or more negative charges don't bind their last electrons, which only the basis holds in. CCSD(T) is a composite estimate of its basis limit in a vacuum, with ωB97M-V's solvation energy added: Hartree–Fock in quadruple zeta, MP2's correlation extrapolated from triple and quadruple zeta (both by PySCF), and Psi4's DLPNO-CCSD(T) less its local MP2 in triple zeta, with its normal cut-offs, but for a tight one on pairs and looser ones on triples. The bases are jun-cc-pV(n+d)Z for H, B to F and Al to Cl, cc-pwCVnZ for the d block, and aug-cc-pwCVnZ less its highest diffuse shell for the heavier p block, with core potentials from Cu on. The d block's outer cores and the heavier p block's d shells are correlated, and other cores are frozen. On 14 small reactions of ours, the local approximation was 0.014 eV (0.6% of their mean size) from canonical CCSD(T) on average, and at most 0.04 eV (3%), and bound every complex a little too weakly.", "charges_and_bond_orders": "Charges, Wiberg's bond orders (both in intrinsic atomic orbitals) and frontier levels are ωB97M-V's in SMD. Atoms are numbered by their lines in that point's own structure, and angles are in degrees.", "free_energies": "A free energy adds to each method's energy the zero-point and thermal terms of a rigid rotor and harmonic oscillator, with Grimme's free-rotor entropy for soft modes, at 1 mol/L. Each state is the lowest arrangement that was found for it, with no symmetry number or entropy of conformers, so values are for one bond. Changes of conformer and of hydrogen bonds, the moves of protons away from an intermediate's centre or within the reactants' and products' complexes, and a metal's uptake of water are all taken to be fast.", "barriers_and_rates": "The barrier is the largest rise in free energy along the path, from the separate reactants, their complex, or any intermediate that is reached before that rise's top. B3LYP-D4, with estimated thermal terms, judges which minima off the path are so reached. But where such a minimum seemed deep enough to raise the barrier, and its way in lay within about 30 kJ/mol of that top, ωB97M-V at 25 °C settles it for all methods. Every method's barrier is along the path that is lowest by ωB97M-V, which needn't be its own lowest. Rates are Eyring's, with no tunnelling or recrossing. The continuum is that of pure water at 25 °C at every temperature, which is a rough stand-in for a hot or concentrated bath, and its own entropy is counted in the energy. Bringing molecules together costs a gas's entropy here, so a barrier from the separate reactants probably grows too fast with temperature, by roughly 15 kJ/mol in 100 K, and these rates give no reliable activation energy."}, "known_errors": "These calculations missed their check against measurements, in every method. On 31 measured rates of molecules in water, ωB97M-V's barriers are 13 kJ/mol (17%) off on average, which is over a hundredfold in rate. It orders 49 of 53 clearly different pairs of molecules' rates rightly, but its differences are about as far off as the measured ones are large. Against 19 etch rates of Si, Ge and their compounds, each taken as one site's barrier, it's 27 kJ/mol (30%) off, and orders only 16 of 21 clear pairs rightly, so it doesn't predict selectivities. Its 22 activation energies are 30 kJ/mol (51%) too low on average. No molecule tested an oxidation, fluoride's attack on Si, or any bond of Si or Ge but Si–O, and nothing tested HfO₂, ZrO₂, a low-k film or any III–V compound but AlN. For Si–N bonds, ωB97M-V's barriers are 38 kJ/mol (40%) too low on average against six etch rates of silicon nitride, and they wrongly make it faster than silica in dilute HF. Water's own path also runs in such a bath, so a barrier above water's doesn't mean that this etchant slows the step. In our own tests, three new searches in place of the one, with an earlier and less thorough way of following them up, moved 102 barriers by 4 kJ/mol (6%) on average, 13 of them by over 10, and by at most 26. Converging and vibrating the structures again in a triple-zeta basis on every atom moved 21 smaller cases' barriers by 1.2 kJ/mol (1.4%) on average, and by at most 4. The forces leave out the grid's response. Adding it, on a finer grid, moved 34 structures' free energies by 0.3 kJ/mol on average (0.4% of a typical barrier), and by at most 3.", "separate_reactants": {"about": "The zero of every level is the cluster alone at 1 mol/L, and the etchant together with its waters at 1 mol/L, each in the continuum.", "cluster": {"centre": "Si2", "centre's_charge": 2.08, "centre's_neighbours": [{"atoms": "Si2–N5", "group": "N(Si)(Si), which leaves", "length_ang": 1.675, "bond_order": 0.83, "charge": -1.36, "hydrogen_bonds_accepted": 0}, {"atoms": "Si2–F1", "group": "F", "length_ang": 1.591, "bond_order": 0.66, "charge": -0.56, "hydrogen_bonds_accepted": 0, "angle_from_the_leaving_atom": 114}, {"atoms": "Si2–F3", "group": "F", "length_ang": 1.592, "bond_order": 0.65, "charge": -0.56, "hydrogen_bonds_accepted": 0, "angle_from_the_leaving_atom": 110}, {"atoms": "Si2–F4", "group": "F", "length_ang": 1.592, "bond_order": 0.66, "charge": -0.56, "hydrogen_bonds_accepted": 0, "angle_from_the_leaving_atom": 114}], "highest_filled_eV": -10.519, "lowest_empty_eV": 0.73}, "etchant_with_its_waters": {"molecules": "OH⁻ + 2 H₂O", "highest_filled_eV": -9.597}}, "mechanism": "associative: the centre takes a new group, and the bond breaks afterwards", "lowest_path_found": [{"point": "the reactants' complex", "molecules": "Si₃H₆NF₃ + OH⁻ + 2 H₂O", "free_energy_at_25_C_kJ_per_mol": {"ωB97M-V": 34.4, "PBE0-D3(BJ)": 36.9, "r²SCAN-D4": 32.8, "LC-ωPBE-D3(BJ)": 37.3, "CCSD(T)": 37.5, "ωB97M-V in C-PCM": 42.3}, "energy_without_thermal_terms_by_ωB97M-V_kJ_per_mol": -21.3, "centre": "Si2", "centre's_charge": 2.06, "centre's_neighbours": [{"atoms": "Si2–N5", "group": "N(Si)(Si), which leaves", "length_ang": 1.676, "bond_order": 0.83, "charge": -1.35, "hydrogen_bonds_accepted": 0}, {"atoms": "Si2–F1", "group": "F", "length_ang": 1.594, "bond_order": 0.65, "charge": -0.57, "hydrogen_bonds_accepted": 0, "angle_from_the_leaving_atom": 114}, {"atoms": "Si2–F3", "group": "F", "length_ang": 1.592, "bond_order": 0.65, "charge": -0.56, "hydrogen_bonds_accepted": 0, "angle_from_the_leaving_atom": 115}, {"atoms": "Si2–F4", "group": "F", "length_ang": 1.59, "bond_order": 0.66, "charge": -0.56, "hydrogen_bonds_accepted": 0, "angle_from_the_leaving_atom": 111}]}, {"point": "held point 1", "what": "No lower saddle was found for this part, in which Si2–O9 forms and H18 moves from O9 to O10. In its place this is the structure relaxed with Si2–O9 held apart, from which DFT falls to the bonded side when it's let go.", "force_left_on_that_bond_eV_per_ang": 0.07, "free_energy_at_25_C_kJ_per_mol": {"ωB97M-V": 32.0, "PBE0-D3(BJ)": 35.5, "r²SCAN-D4": 30.2, "LC-ωPBE-D3(BJ)": 35.5, "CCSD(T)": 36.7, "ωB97M-V in C-PCM": 36.9}, "energy_without_thermal_terms_by_ωB97M-V_kJ_per_mol": -24.6, "note": "By ωB97M-V, with the thermal terms, it lies under a neighbouring minimum, and so is no barrier from that side.", "centre": "Si2", "centre's_charge": 2.06, "centre's_neighbours": [{"atoms": "Si2–N5", "group": "N(Si)(Si), which leaves", "length_ang": 1.675, "bond_order": 0.84, "charge": -1.35, "hydrogen_bonds_accepted": 0}, {"atoms": "Si2–F1", "group": "F", "length_ang": 1.597, "bond_order": 0.65, "charge": -0.57, "hydrogen_bonds_accepted": 0, "angle_from_the_leaving_atom": 111}, {"atoms": "Si2–F3", "group": "F", "length_ang": 1.588, "bond_order": 0.66, "charge": -0.56, "hydrogen_bonds_accepted": 0, "angle_from_the_leaving_atom": 114}, {"atoms": "Si2–F4", "group": "F", "length_ang": 1.595, "bond_order": 0.65, "charge": -0.56, "hydrogen_bonds_accepted": 0, "angle_from_the_leaving_atom": 115}, {"atoms": "Si2–O9", "group": "OH₂", "length_ang": 3.368, "bond_order": 0, "charge": -0.87, "hydrogen_bonds_accepted": 0, "angle_from_the_leaving_atom": 78}]}, {"point": "intermediate 1", "what": "an adduct", "molecules": "Si₃H₇NOF₃⁻ + 2 H₂O", "free_energy_at_25_C_kJ_per_mol": {"ωB97M-V": -92.1, "PBE0-D3(BJ)": -81.5, "r²SCAN-D4": -87.0, "LC-ωPBE-D3(BJ)": -86.3, "CCSD(T)": -85.2, "ωB97M-V in C-PCM": -100.6}, "energy_without_thermal_terms_by_ωB97M-V_kJ_per_mol": -165.7, "centre": "Si2", "centre's_charge": 1.94, "centre's_neighbours": [{"atoms": "Si2–N5", "group": "N(Si)(Si), which leaves", "length_ang": 1.753, "bond_order": 0.7, "charge": -1.33, "hydrogen_bonds_accepted": 0}, {"atoms": "Si2–F1", "group": "F", "length_ang": 1.754, "bond_order": 0.44, "charge": -0.61, "hydrogen_bonds_accepted": 1, "angle_from_the_leaving_atom": 90}, {"atoms": "Si2–F3", "group": "F", "length_ang": 1.712, "bond_order": 0.48, "charge": -0.64, "hydrogen_bonds_accepted": 0, "angle_from_the_leaving_atom": 91}, {"atoms": "Si2–F4", "group": "F", "length_ang": 1.649, "bond_order": 0.58, "charge": -0.61, "hydrogen_bonds_accepted": 0, "angle_from_the_leaving_atom": 119}, {"atoms": "Si2–O8", "group": "OH", "length_ang": 1.656, "bond_order": 0.75, "charge": -0.94, "hydrogen_bonds_accepted": 0, "angle_from_the_leaving_atom": 124}]}, {"point": "saddle 1", "what": "Between the two ends of its descents, Si2–N5 breaks, H18 moves from O9 to O10 and H20 moves from O10 to N5.", "unstable_mode_per_cm": "436i", "that_mode_mostly_changes": ["O10–H20", "N5–H20"], "free_energy_at_25_C_kJ_per_mol": {"ωB97M-V": -9.1, "PBE0-D3(BJ)": -10.6, "r²SCAN-D4": -18.9, "LC-ωPBE-D3(BJ)": -11.3, "CCSD(T)": -2.0, "ωB97M-V in C-PCM": -19.7}, "energy_without_thermal_terms_by_ωB97M-V_kJ_per_mol": -69.7, "centre": "Si2", "centre's_charge": 1.98, "centre's_neighbours": [{"atoms": "Si2–N5", "group": "NH(Si)(Si), which leaves", "length_ang": 1.985, "bond_order": 0.45, "charge": -1.19, "hydrogen_bonds_accepted": 0}, {"atoms": "Si2–F1", "group": "F", "length_ang": 1.644, "bond_order": 0.57, "charge": -0.59, "hydrogen_bonds_accepted": 0, "angle_from_the_leaving_atom": 87}, {"atoms": "Si2–F3", "group": "F", "length_ang": 1.641, "bond_order": 0.57, "charge": -0.59, "hydrogen_bonds_accepted": 0, "angle_from_the_leaving_atom": 88}, {"atoms": "Si2–F4", "group": "F", "length_ang": 1.68, "bond_order": 0.54, "charge": -0.64, "hydrogen_bonds_accepted": 0, "angle_from_the_leaving_atom": 175}, {"atoms": "Si2–O9", "group": "OH", "length_ang": 1.635, "bond_order": 0.79, "charge": -0.95, "hydrogen_bonds_accepted": 0, "angle_from_the_leaving_atom": 92}], "other_changing_bonds": [{"atoms": "N5–H20", "length_ang": 1.174, "bond_order": 0.55}, {"atoms": "O10–H20", "length_ang": 1.379, "bond_order": 0.29}], "other_imaginary_modes_counted_as_real_per_cm": ["11i"]}, {"point": "the products' complex", "molecules": "SiH₂O₂F₃⁻ + Si₂H₇N + H₂O", "free_energy_at_25_C_kJ_per_mol": {"ωB97M-V": -108.8, "PBE0-D3(BJ)": -98.6, "r²SCAN-D4": -107.3, "LC-ωPBE-D3(BJ)": -103.2, "CCSD(T)": -104.3, "ωB97M-V in C-PCM": -116.3}, "energy_without_thermal_terms_by_ωB97M-V_kJ_per_mol": -181.5, "centre": "Si2", "centre's_charge": 1.98, "centre's_neighbours": [{"atoms": "Si2–N5", "group": "NH(Si)(Si), which leaves", "length_ang": 3.919, "bond_order": 0, "charge": -1.18, "hydrogen_bonds_accepted": 1}, {"atoms": "Si2–F1", "group": "F", "length_ang": 1.651, "bond_order": 0.57, "charge": -0.61, "hydrogen_bonds_accepted": 0}, {"atoms": "Si2–F3", "group": "F", "length_ang": 1.711, "bond_order": 0.5, "charge": -0.66, "hydrogen_bonds_accepted": 0}, {"atoms": "Si2–F4", "group": "F", "length_ang": 1.725, "bond_order": 0.47, "charge": -0.64, "hydrogen_bonds_accepted": 1}, {"atoms": "Si2–O8", "group": "OH", "length_ang": 1.673, "bond_order": 0.71, "charge": -0.93, "hydrogen_bonds_accepted": 0}, {"atoms": "Si2–O10", "group": "OH", "length_ang": 1.657, "bond_order": 0.73, "charge": -0.95, "hydrogen_bonds_accepted": 0}]}], "barrier": {"at_25_C_kJ_per_mol": {"ωB97M-V": 83.0, "PBE0-D3(BJ)": 70.9, "r²SCAN-D4": 68.1, "LC-ωPBE-D3(BJ)": 75.0, "CCSD(T)": 83.2, "ωB97M-V in C-PCM": 80.9}, "range_over_the_methods_kJ_per_mol": 15.1, "that_range_as_percent_of_ωB97M-V's_barrier": 18, "by_ωB97M-V_it_runs": "from intermediate 1 to saddle 1", "its_parts_by_ωB97M-V_kJ_per_mol": {"energy_in_a_vacuum": 83.7, "the_continuum": 12.2, "zero_point_energy": -13.2, "thermal_enthalpy": -1.8, "minus_T_times_entropy": 2.2}, "the_same_rise_by_the_structures'_B3LYP-D4_kJ_per_mol": 76.6}, "rates": [{"celsius": 25, "barrier_by_ωB97M-V_kJ_per_mol": 83.0, "log10_of_the_rate_per_second_with_1_mol_per_L_of_etchant": {"ωB97M-V": -1.8, "PBE0-D3(BJ)": 0.4, "r²SCAN-D4": 0.9, "LC-ωPBE-D3(BJ)": -0.3, "CCSD(T)": -1.8, "ωB97M-V in C-PCM": -1.4}}, {"celsius": 80, "barrier_by_ωB97M-V_kJ_per_mol": 83.6, "log10_of_the_rate_per_second_with_1_mol_per_L_of_etchant": {"ωB97M-V": 0.5, "PBE0-D3(BJ)": 2.3, "r²SCAN-D4": 2.7, "LC-ωPBE-D3(BJ)": 1.7, "CCSD(T)": 0.5, "ωB97M-V in C-PCM": 0.8}}], "net_reaction": {"about": "That bond's reaction with the neutral reagent, between separate molecules in the continuum with no explicit water, each at 1 mol/L but for water, which is pure. Against eight measured equilibria, ωB97M-V's net reactions are 28 kJ/mol (109%) too favourable for the four in which HF replaces a borate's OH, and 6 (47%) off on average for the rest.", "smiles": "F[Si](F)(F)N([SiH3])[SiH3] + O >> O[Si](F)(F)F + [SiH3]N[SiH3]", "free_energy_at_25_C_kJ_per_mol": {"ωB97M-V": -38.2, "PBE0-D3(BJ)": -36.5, "r²SCAN-D4": -42.2, "LC-ωPBE-D3(BJ)": -33.6, "CCSD(T)": -39.1, "ωB97M-V in C-PCM": -42.2}, "energy_without_thermal_terms_by_ωB97M-V_kJ_per_mol": -18.8}, "other_saddles_or_held_points": {"about": "These are the structures' own B3LYP-D4 energies, with no thermal terms, above the reactants' complex. None is on the paths above.", "list": [{"between": ["the products' complex", "an adduct"], "is_a_saddle": true, "energy_kJ_per_mol": -109.1, "changing_bonds_ang": ["Si–N 2.35"]}, {"between": ["intermediate 1", "an adduct"], "is_a_saddle": true, "energy_kJ_per_mol": -88.9, "changing_bonds_ang": ["Si–O 2.55"]}, {"between": ["the products' complex", "an adduct"], "is_a_saddle": true, "energy_kJ_per_mol": -44.9, "changing_bonds_ang": ["Si–N 1.97", "N–H 1.27", "O–H 1.32", "O–H 1.25", "O–H 1.11"]}, {"between": ["an adduct", "an adduct"], "is_a_saddle": true, "energy_kJ_per_mol": -44.1, "changing_bonds_ang": ["N–H 1.25", "O–H 1.08", "O–H 1.28", "O–H 1.40"]}]}, "starts_in_the_search": 8900, "series": ["Si–N(SiH₃)₂, with NH₂ or F on the centre, in which what changes is the number of F groups on the centre", "SiF₃ bound to N, in which what changes is the group that leaves", "SiF₃ bound to SiH₃ through a bridge, in which what changes is the bridge", "SiF₃–N(SiH₃)₂ with each etchant"], "structures_ang": {"the separate cluster": ["F -1.927 -1.935 0.408", "Si -1.650 -0.385 0.175", "F -2.467 0.034 -1.125", "F -2.358 0.335 1.406", "N -0.030 0.000 -0.006", "Si 1.137 -0.373 1.275", "Si 0.601 0.782 -1.466", "H 1.771 0.876 1.752", "H 2.174 -1.291 0.753", "H 0.373 -1.018 2.368", "H 2.046 0.982 -1.212", "H 0.401 -0.089 -2.646", "H -0.073 2.082 -1.682"], "the reactants' complex": ["F 1.970 -2.794 -0.228", "Si 1.277 -1.407 -0.598", "F 0.023 -1.838 -1.480", "F 2.299 -0.656 -1.557", "N 0.901 -0.466 0.736", "Si 1.677 1.095 1.060", "Si -0.209 -1.061 1.985", "O -1.835 1.578 -0.598", "O -0.161 1.323 -2.548", "O -2.837 -0.808 -0.683", "H 1.522 2.004 -0.095", "H 3.116 0.902 1.351", "H 0.988 1.637 2.253", "H 0.525 -1.199 3.264", "H -1.330 -0.115 2.161", "H -0.694 -2.384 1.530", "H -2.510 2.227 -0.842", "H -0.817 1.453 -1.768", "H 0.670 1.713 -2.241", "H -2.452 0.143 -0.650", "H -2.122 -1.346 -1.052"], "held point 1": ["F 0.666 3.077 0.939", "Si 0.444 1.508 1.141", "F 0.120 1.312 2.682", "F 1.900 0.902 0.904", "N -0.752 0.926 0.123", "Si -2.097 -0.110 0.630", "Si -0.743 1.356 -1.598", "O 2.508 -0.732 -1.658", "O 0.471 -1.789 1.822", "O 0.830 -2.415 -0.665", "H -3.309 0.449 -0.020", "H -1.916 -1.495 0.149", "H -2.239 -0.061 2.098", "H -1.800 2.355 -1.878", "H -1.006 0.130 -2.383", "H 0.587 1.922 -1.914", "H 2.570 -0.026 -0.999", "H 0.615 -2.033 0.835", "H 1.356 -1.590 2.158", "H -0.026 -2.292 -1.100", "H 1.822 -1.392 -1.266"], "intermediate 1": ["F -0.276 -1.149 -0.464", "Si -1.035 -0.258 0.842", "F -1.869 0.561 2.093", "F -2.349 -1.234 0.642", "N -0.926 1.217 -0.099", "Si -0.108 1.204 -1.639", "Si -1.630 2.675 0.550", "O 0.116 -0.750 1.926", "O 2.303 -2.356 1.317", "O 1.930 -2.405 -1.426", "H 1.310 0.773 -1.542", "H -0.094 2.597 -2.155", "H -0.788 0.376 -2.666", "H -1.411 3.759 -0.444", "H -3.098 2.580 0.752", "H -0.999 3.126 1.815", "H 2.169 -3.251 1.666", "H 2.296 -2.462 0.336", "H 0.846 -1.328 1.609", "H 1.115 -1.902 -1.217", "H 2.498 -1.774 -1.894"], "saddle 1": ["F 2.193 -1.632 0.384", "Si 1.331 -1.279 -0.970", "F 0.294 -2.439 -1.491", "F 2.562 -1.939 -1.904", "N -0.108 -0.644 0.240", "Si -1.474 -1.761 0.482", "Si 0.484 0.108 1.748", "O -0.511 3.739 0.204", "O 1.411 0.162 -1.739", "O -0.752 1.433 -1.066", "H -0.995 -3.105 0.868", "H -2.287 -1.217 1.599", "H -2.304 -1.807 -0.739", "H 1.682 0.919 1.449", "H -0.589 0.988 2.267", "H 0.778 -0.931 2.760", "H -0.615 2.877 -0.302", "H 0.628 0.782 -1.587", "H 0.290 4.144 -0.160", "H -0.541 0.278 -0.344", "H -1.478 1.324 -1.697"], "the products' complex": ["F 1.698 1.065 -1.409", "Si 0.354 2.013 -1.548", "F 0.691 2.211 -3.214", "F 0.111 1.817 0.148", "N 0.284 -0.950 1.016", "Si 0.923 -1.995 -0.219", "Si 0.177 -1.296 2.715", "O 0.499 3.659 -1.285", "O -2.393 -0.170 0.100", "O -1.073 1.256 -1.916", "H 0.640 -3.389 0.205", "H 0.256 -1.724 -1.514", "H 2.390 -1.854 -0.408", "H 1.478 -1.180 3.427", "H -0.773 -0.342 3.338", "H -0.315 -2.686 2.876", "H 0.391 0.053 0.803", "H -2.888 -0.899 -0.305", "H 0.680 4.156 -2.096", "H -1.556 0.843 -1.167", "H -1.575 -0.587 0.453"]}, "run_times": ["search by a learned potential (OrbMol-v2) plus a model of solvation, 3 runs (8 to 21 atoms): 105 to 1,187 s each on 16 vCPUs (AMD EPYC).", "convergence of saddles, with the descents to their ends, by B3LYP-D4 in C-PCM water, in PySCF, 6 runs (21 atoms): 357 to 567 s each on 8 vCPUs (AMD EPYC, Intel Xeon).", "relaxation of the lowest candidates by B3LYP-D4 in C-PCM water, in PySCF, 3 runs (21 atoms): 341 to 394 s each on 8 vCPUs (AMD EPYC).", "vibrations by B3LYP-D4 in C-PCM water, in PySCF, 6 runs (13 to 21 atoms): 154 to 966 s each on 16 vCPUs (AMD EPYC, Intel Xeon).", "def2-TZVPD single points in PySCF, in four functionals in SMD water, and in ωB97M-V also in C-PCM and a vacuum, 12 runs (3 to 21 atoms): 18 to 636 s each on 4 vCPUs (AMD EPYC, Intel Xeon).", "relaxation of the lowest candidates by B3LYP-D4 in C-PCM water, in PySCF, 5 runs (3 to 13 atoms): 16 to 225 s each on 4 vCPUs (AMD EPYC).", "vibrations by B3LYP-D4 in C-PCM water, in PySCF, 4 runs (3 to 10 atoms): 7 to 86 s each on 4 vCPUs (AMD EPYC).", "search by a learned potential (OrbMol-v2) plus a model of solvation, 3 runs (3 to 10 atoms): 10 to 133 s each on 4 vCPUs (AMD EPYC)."]}